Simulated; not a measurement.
{"formula": "Co3Ni13", "space_group": "Amm2", "property": "magnetic moments under pressure", "method": {"name": "r²SCAN, from cells of slightly less and more volume with the shape and atoms relaxed, at 0 K", "program": "dft", "known_error": "In our tests of r²SCAN on three strongly magnetic metals, the net moment's fall with pressure was within 12% of the measured one in two of them, but three times too small in YFe₂, and in 29 crystals whose d ln m/d ln V was 1 or more, another meta-GGA found no magnetic order in half, and typically differed by a factor of two in the rest."}, "notes": ["The remaining notes are on the crystal's structure and ground state.", "r²SCAN puts the magnetic metals Cr, Fe and Co too low in energy beside many of their compounds, so one that has been made can seem unstable, most of all where that element is among its competing phases.", "r²SCAN can give a metal moments that are too large, or that the real one lacks, and can choose the wrong order."], "values": {"log_moment_slope_with_log_volume": 0.66, "hydrostatic_bulk_modulus_GPa": 219}, "structure": {"cell": {"a": 4.92, "b": 8.053, "c": 8.525}, "sites": [["Co", "2a", 0, 0, 0], ["Co", "4c", 0.2481, 0, 0.2486], ["Ni", "2a", 0, 0, 0.4986], ["Ni", "2b", 0.5, 0, 0.0008], ["Ni", "2b", 0.5, 0, 0.4982], ["Ni", "4c", 0.2496, 0, 0.7499], ["Ni", "4d", 0, 0.2487, 0.3342], ["Ni", "4e", 0.5, 0.248, 0.333], ["Ni", "8f", 0.2507, 0.2484, 0.0835]], "relaxed_in": "r²SCAN", "starting_structure": "a calculated one from the Alexandria database"}, "ground_state": {"method": "r²SCAN", "program": "dft", "energy_above_hull_meV_per_atom": 38, "magnetic_order": "ferromagnetic"}, "notes_on_the_results": {"notes": ["With 2% less and more volume (steps of 0.02 in ln V), and the shape and atoms relaxed, in the same magnetic order, the pressure changes by +4.60 and −4.17 GPa, which is a bulk modulus of 219 GPa. Each 1% of volume changes a by 0.35%, b by 0.33% and c by 0.32%.", "The integral of the spin density's size, which is 1.13 μB per atom, changes by −1.33% when squeezed and by +1.32% when stretched, so d ln m/d ln V is 0.66. The net moment changes by −0.174 and +0.174 μB per formula unit."]}, "run_times": {"this_property": ["r²SCAN relaxation in a fixed cell, 8 runs (16 atoms, 504 k-points, spin-polarised): from 2.1 min (3 steps) to 2.9 min (4 steps) on 16 vCPUs, summing to 20 min."]}}